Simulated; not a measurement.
{"formula": "Cs2AgSbCl6", "space_group": "Fm-3m", "property": "infrared spectrum", "method": {"name": "r²SCAN+rVV10, from the harmonic vibrations at Γ and the Born charges, with the response to a field in r²SCAN", "program": "dft", "known_error": "In our tests of r²SCAN on 200 measured infrared and Raman lines of 41 crystals, half of the frequencies were within 1.6% and nine in ten within 7%, soft ones worst, but no intensity was compared with a measurement."}, "notes": ["By symmetry, the optical modes are A1g + Eg + 2T2g, seen in Raman spectra alone; 4T1u, seen in infrared spectra alone; and T1g + T2u, seen in neither.", "Only a few kinds of bond are examined in naming a mode's motion, so it may also stretch others.", "The lines are at their harmonic, transverse frequencies. Stability away from Γ wasn't calculated. Intensities are areas, averaged over directions and for a mole of the formula as it's written. A relative one has the largest as 100, and is null where symmetry forbids the line. Only the main shares of the kinetic energy are given.", "The values leave out spin–orbit coupling.", "The remaining notes are on the crystal's structure and ground state.", "r²SCAN+rVV10 puts Cu's and Ag's filled d levels too high, so such a compound's gap is typically 1 to 2 eV too narrow, and can close."], "values": {"infrared_active_lines": 4, "strongest_line_cm-1": 196, "its_intensity_km_per_mol": 2140, "total_intensity_km_per_mol": 2473, "highest_polar_longitudinal_frequency_cm-1": 263, "lines": [{"frequency_cm-1": 31, "symmetry": "T1g", "relative_intensity": null, "raman_active": false, "kinetic_energy": "Cl 100%"}, {"frequency_cm-1": 46, "symmetry": "T2g", "relative_intensity": null, "raman_active": true, "kinetic_energy": "Cs 99%"}, {"frequency_cm-1": 50, "symmetry": "T1u", "relative_intensity": 2, "raman_active": false, "kinetic_energy": "Cs 57%, Ag 23%"}, {"frequency_cm-1": 81, "symmetry": "T2u", "relative_intensity": null, "raman_active": false, "kinetic_energy": "Cl 100%"}, {"frequency_cm-1": 84, "symmetry": "T1u", "relative_intensity": 13, "raman_active": false, "kinetic_energy": "Cl 61%, Ag 34%"}, {"frequency_cm-1": 117, "symmetry": "T2g", "relative_intensity": null, "raman_active": true, "kinetic_energy": "Cl 99%"}, {"frequency_cm-1": 129, "symmetry": "T1u", "relative_intensity": 1, "raman_active": false, "kinetic_energy": "Sb 45%, Ag 28%, Cl 27%"}, {"frequency_cm-1": 196, "symmetry": "T1u", "relative_intensity": 100, "raman_active": false, "kinetic_energy": "Cl 73%, Sb 26%", "motion": "stretches Sb–Cl"}, {"frequency_cm-1": 209, "symmetry": "Eg", "relative_intensity": null, "raman_active": true, "kinetic_energy": "Cl 100%", "motion": "stretches Sb–Cl and Ag–Cl"}, {"frequency_cm-1": 279, "symmetry": "A1g", "relative_intensity": null, "raman_active": true, "kinetic_energy": "Cl 100%", "motion": "stretches Sb–Cl and Ag–Cl"}]}, "structure": {"cell": {"a": 10.616}, "sites": [["Cs", "8c", 0.25, 0.25, 0.25], ["Ag", "4a", 0, 0, 0], ["Sb", "4b", 0.5, 0.5, 0.5], ["Cl", "24e", 0.2512, 0, 0]], "relaxed_in": "r²SCAN+rVV10", "starting_structure": "a measured one from the Crystallography Open Database"}, "ground_state": {"method": "r²SCAN+rVV10", "program": "dft", "energy_above_hull_meV_per_atom": 0, "magnetic_order": "none"}, "notes_on_the_results": {"notes": ["The Born charges, as means over directions and each element's atoms, are 1.32 for Cs, 1.62 for Ag, 4.86 for Sb and −1.52 for Cl. A line's dipole needn't follow from the mean Born charges, since their principal values run from −3.10 to −0.73 for Cl. A flat surface's strongest phonon polariton, at which the permittivity is −1, lies at 251 cm⁻¹."]}, "run_times": {"this_property": ["r²SCAN+rVV10 finite-difference Γ-point phonons with their ground state (10 atoms, 4×4×4 k-mesh): 27 s on 16 vCPUs (AMD EPYC).", "r²SCAN DFPT permittivity and Born charges with their ground state (10 atoms, 4×4×4 k-mesh, further k-points of its own for the field's response): 11 s on 16 vCPUs (AMD EPYC).", "Together these used 10 vCPU-minutes."]}}